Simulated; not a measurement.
{"formula": "YIr2O6", "space_group": "P-31m", "property": "altermagnetism and spin splitting", "method": {"name": "r²SCAN", "program": "dft", "known_error": "Its classing of a given order agreed with a second analysis for all 137 antiferromagnets in our tests, so it is as sure as the calculated order and structure."}, "notes": ["The values leave out spin–orbit coupling.", "The remaining notes are on the crystal's structure and ground state.", "The ground state's two gaps alone don't show whether spin–orbit coupling has inverted the bands.", "With spin–orbit coupling a gap in r²SCAN is usually too narrow, unless the bands are inverted, so it needn't be nearer the real one than the gap without.", "The magnetic orders were compared without spin–orbit coupling, which is strong on Ir, and can change which is lowest.", "r²SCAN can choose the wrong magnetic order, or give one to a crystal that really has none."], "caution": "The crystal's structure or ground state is in some doubt; see the notes after the results.", "values": {"is_altermagnet": false, "largest_spin_moment_within_a_sphere_μB": 0.63}, "structure": {"cell": {"a": 5.205, "c": 4.779}, "sites": [["Y", "1a", 0, 0, 0], ["Ir", "2d", "1/3", "2/3", 0.5], ["O", "6k", 0.3583, 0, 0.2785]], "relaxed_in": "r²SCAN", "starting_structure": "a calculated one from the Alexandria database"}, "ground_state": {"method": "r²SCAN", "program": "dft", "energy_above_hull_meV_per_atom": 70, "magnetic_order": "antiferromagnetic"}, "notes_on_the_results": {"notes": ["In the calculated order, spins are parallel out to 3.01 Å, and opposed in all of the Ir–Ir pairs at 4.78 Å and in none at 5.21 Å. The real crystal's pattern can be another.", "It isn't an altermagnet, since a translation takes one spin's atoms to the other's, which makes the two spins' bands the same at every k-point. None of the orders that were searched is one.", "The remaining notes are on the crystal's structure and ground state.", "Without a U, the gap in r²SCAN of a compound with moments on an open d shell can be several times too narrow."]}}